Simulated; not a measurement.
{"formula": "Sc3SbTe3", "space_group": "I4_132", "property": "lattice thermal conductivity", "of": {"temperature_K": 300}, "method": {"name": "the phonons' Boltzmann equation with three-phonon, four-phonon and isotope scattering but none by electrons, and wave-like tunnelling between branches, on forces from r²SCAN+rVV10", "program": "The DFT code, phono3py 4.13 and FourPhonon 1.3, with our own scripts for the force constants", "known_error": "In our test on six metals, against the lattice's part in published calculations that have the electrons' scattering, three came within 15% and three were about 2 to 4 times too high, and four carbides and nitrides that we checked for their high values were 4 to 9 times too high."}, "notes": ["The crystal is taken as perfectly ordered, and any mixing of its elements on one kind of site, as in a solid solution, would usually lower the conductivity, and greatly if their masses differ widely.", "The conductivity is a mean over directions, for the perfect lattice as it is at 0 K, whether or not that survives to this temperature.", "The force constants were fitted to the forces in 46 randomly displaced supercells, without the long-range forces of Born charges, which need a gap.", "The strongest bonds set the cubic forces' share, which says little of a loosely held atom.", "The carriers' medians are weighted by the heat that each mode carries, and that of the free path needn't be the product of the other two. These medians follow whichever modes still carry the heat, so more scattering can raise them.", "Branches are counted from the lowest at each wavevector.", "The phonons' mesh has 125 wavevectors, and a listed mode's share of the heat is that of all its equivalent wavevectors together. The modes nearest Γ also stand for the longer waves that the mesh misses, so their shares, and those of the lowest frequencies, depend on the mesh.", "Tunnelling between branches is in the conductivity, and is left out of the shares of the heat and of the medians.", "The heat capacity and the diffusivity too are the vibrations' alone.", "The supercells' electrons are smeared by 0.2 eV, which weakens any anomaly that comes from the Fermi surface.", "Wavevectors q are in the reciprocal axes of the conventional cell.", "The values leave out spin–orbit coupling."], "values": {"conductivity_W_per_m_K": 4.4, "isotopically_pure_conductivity_W_per_m_K": 4.7, "conductivity_in_100_nm_grains_W_per_m_K": 2.7, "frequency_below_which_heat_is_carried_in_100_nm_grains_cm-1": {"50%": 66, "90%": 127}, "percent_of_heat_by_the_lowest_three_branches_in_100_nm_grains": 37, "lattice_thermal_diffusivity_mm2_per_s": 3.2, "isochoric_heat_capacity_MJ_per_m3_K": 1.4, "heat_carriers": {"median_free_path_nm": 43, "median_speed_km_per_s": 1.9, "median_lifetime_ps": 23, "percent_of_heat_capacity_that_carries_half_the_heat": 1.1}, "frequency_below_which_heat_is_carried_cm-1": {"50%": 33, "90%": 118}, "percent_of_heat_by_frequency_cm-1": {"0 to 20": 22, "20 to 40": 34, "40 to 60": 10, "60 to 80": 11, "80 to 100": 8, "100 to 120": 6, "120 to 140": 6, "over 140": 3}, "percent_of_heat_by_branch": {"1": 37, "2": 12, "3": 11, "4": 1, "5": 2, "6": 1, "7 to 84": 36}, "modes_that_carry_the_most_heat": [{"branch": 1, "at": "q = (1/5, 1/5, 0)", "equivalent_wavevectors": 12, "frequency_cm-1": 17, "speed_km_per_s": 2.0, "lifetime_ps": 240, "percent_of_heat": 22.3}, {"branch": 3, "at": "q = (1/5, 1/5, 0)", "equivalent_wavevectors": 12, "frequency_cm-1": 32, "speed_km_per_s": 3.6, "lifetime_ps": 28, "percent_of_heat": 8.5}, {"branch": 1, "at": "q = (2/5, 0, 0)", "equivalent_wavevectors": 6, "frequency_cm-1": 24, "speed_km_per_s": 1.9, "lifetime_ps": 140, "percent_of_heat": 4.7}, {"branch": 2, "at": "q = (2/5, 0, 0)", "equivalent_wavevectors": 6, "frequency_cm-1": 24, "speed_km_per_s": 1.9, "lifetime_ps": 140, "percent_of_heat": 4.7}, {"branch": 1, "at": "q = (3/5, 1/5, 0)", "equivalent_wavevectors": 24, "frequency_cm-1": 35, "speed_km_per_s": 1.5, "lifetime_ps": 61, "percent_of_heat": 3.9}, {"branch": 1, "at": "q = (2/5, 1/5, 1/5)", "equivalent_wavevectors": 24, "frequency_cm-1": 32, "speed_km_per_s": 2.1, "lifetime_ps": 21, "percent_of_heat": 3.0}, {"branch": 1, "at": "q = (2/5, 2/5, 0)", "equivalent_wavevectors": 12, "frequency_cm-1": 32, "speed_km_per_s": 1.6, "lifetime_ps": 69, "percent_of_heat": 2.7}, {"branch": 2, "at": "q = (1/5, 1/5, 0)", "equivalent_wavevectors": 12, "frequency_cm-1": 23, "speed_km_per_s": 2.5, "lifetime_ps": 17, "percent_of_heat": 2.4}], "heat_capacity_weighted_anharmonic_linewidth_percent_of_frequency": 1.1, "cubic_forces_at_classical_thermal_displacements_percent_of_harmonic": 20, "four_phonon_percent_of_heat_carrying_phonons_scattering": 6, "tunnelling_percent_of_conductivity": 10}, "structure": {"cell": {"a": 11.675}, "sites": [["Sc", "24g", 0.125, 0.1261, 0.3761], ["Sb", "8a", 0.125, 0.125, 0.125], ["Te", "24h", 0.125, 0.3751, 0.8749]], "relaxed_in": "r²SCAN+rVV10", "starting_structure": "a calculated one from the Alexandria database"}, "ground_state": {"method": "r²SCAN+rVV10", "program": "dft", "energy_above_hull_meV_per_atom": 8, "magnetic_order": "none"}, "notes_on_the_results": {"notes": ["In r²SCAN+rVV10 the crystal has no gap, or one of under 0.1 eV. Heat that electrons carry, which is most of a good metal's, is left out, and so is their scattering of phonons. In our test, InAs, InSb and black phosphorus, whose calculated gaps are under 0.1 eV, came within 13% of their measured conductivities. Cu, TiC and θ-TaN came within 15% of the lattice's part in published calculations that have that scattering, but W was 4 times as high. Al was about 2 to 3.5 times as high as published even without it. TiN, HfN, TaC and NbC, which were checked for their high values, were 4 to 9 times as high as published lattice parts.", "The conductivity would be 6% higher without four-phonon scattering, and unchanged in the relaxation-time approximation.", "Our own correction for the longest sound waves, which phono3py's mesh samples poorly, gives 15% of the conductivity.", "The grains' walls are taken to scatter every phonon. The conductivity in grains includes 0.43 W/(m K) of tunnelling, which was calculated again with the walls' scattering added to the modes' widths.", "Tunnelling isn't calculated again for the mean values without four-phonon scattering and with one isotope of each element, but is held at 0.43 W/(m K).", "By the fitted force constants, the lowest optical mode at Γ is 61 cm⁻¹, with 84% of its kinetic energy on Te and 14% on Sc; and the lowest mode of the waves that double the cell, at N, is 37 cm⁻¹, moving the atoms mostly across the wavevector, with 53% of its kinetic energy on Te, 24% on Sb and 23% on Sc. Under 40 cm⁻¹ the fit can be off by tens of cm⁻¹, and can hide a weak instability. A mode can be low because its atoms are heavy, so these shares needn't show which atom is held most loosely.", "A separate calculation of its harmonic spectrum, by frozen waves, found no imaginary mode at its own wavevectors.", "The remaining notes are on the crystal's structure and ground state.", "Spin–orbit coupling takes the ground state's density of states at the Fermi level from 0.06 to 0.08 per eV per atom."]}, "run_times": {"this_property": ["Drawing of randomly displaced supercells: 2 s on 4 vCPUs (AMD EPYC).", "r²SCAN+rVV10 single point, 50 runs: from 73 s (84 atoms, 12 k-points) to 4.3 min (140 atoms, 18 k-points) on 16 vCPUs, summing to 2.1 h.", "phono3py and FourPhonon, phonon Boltzmann transport with three-phonon scattering and randomly sampled four-phonon processes, after a fit of force constants to given forces (28 atoms, 125 three-phonon q-points): 95 s on 16 vCPUs (AMD EPYC).", "Together these used 33 vCPU-hours."]}}